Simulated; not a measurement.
{"series": "Knocking Y, kicked with any ligands of its own, off bixbyite Y₂O₃, along the normal", "what_changes": "the face and its ending, and with them the slab", "about": "These values are gathered from the members' own records, and the series may have further members that aren't given here. A pair of members is compared in the methods that have both. The methods disagree on it if two put it in opposite orders, each by more than any stated margin, and it's otherwise too close to tell if one is within that margin. Signs are counted likewise. A percentage is null where the mean size is within the margin. Agreement between methods doesn't show that they're right.", "quantities": [{"quantity": "the least kick that takes it off, in eV", "methods_and_checks": ["Molecular dynamics in r²SCAN in VASP, on few k-points, with each threshold found to within 3%. Where surfaces are compared, each has one site, chosen for its few bonds to the host, and beside a foreign atom if any is. It needn't be the easiest site. A group's atoms all get the same velocity, and the threshold for a recoil of just one of them could be quite different. A sample was searched again in other functionals. Three thresholds in r²SCAN were checked against electron-beam damage. A threshold's largest part is the energy to free an atom, which was checked by 24 elements' cohesive energies, without zero-point or spin–orbit terms. In r²SCAN those are a mean of 0.36 eV (6%) off, and the differences between elements 0.51 eV (25%), of which 94% have the right sign. The three thresholds meet the marks that were set beforehand, and those differences miss theirs, of 20%. Neither check has a surface of this sort, so it's unchecked."], "members": [{"member": "bare bixbyite Y₂O₃(111): Y from atom 103, with 5 bonds to O", "note": "The search was stopped unfinished, for want of computing time. A kick of 24.09 eV took the Y off, as YO₂. One of 21.64 eV didn't."}, {"member": "fluorinated bixbyite Y₂O₃(111), with 3.1 bridging F per nm²: Y from atom 101, with 6 bonds to F and O", "note": "YF₃ leaves. Its own record lists doubts.", "r²SCAN": 10.9}, {"member": "fluorinated bixbyite Y₂O₃(111), with 9.3 F per nm²: Y from atom 103, with 7 bonds to F and O", "note": "YF₃ leaves. Its own record lists doubts.", "r²SCAN": 15.2}]}, {"quantity": "the frozen removal energy, in eV", "methods_and_checks": ["In VASP, on few k-points. The energy to take the kicked atoms far away with every atom frozen, theirs and the slab's, as single points on the r²SCAN structure. The slab and the free atoms are each neutral, and each the lowest that a few starting spins led to. The other methods start from r²SCAN's electronic states, and only rVV10 has long-range dispersion. Nothing relaxes, so it's more than a desorption energy. It can't be measured."], "members": [{"member": "bare bixbyite Y₂O₃(111): Y from atom 103, with 5 bonds to O", "r²SCAN": 18.94, "r²SCAN+rVV10": 19.21, "PBEsol": 19.15, "RPBE": 17.2, "HSE06": 18.86}, {"member": "fluorinated bixbyite Y₂O₃(111), with 3.1 bridging F per nm²: Y from atom 101, with 6 bonds to F and O", "note": "Its own record lists doubts.", "r²SCAN": 18.95, "r²SCAN+rVV10": 19.26, "PBEsol": 19.12, "RPBE": 17.02, "HSE06": 18.77}, {"member": "fluorinated bixbyite Y₂O₃(111), with 9.3 F per nm²: Y from atom 103, with 7 bonds to F and O", "note": "Its own record lists doubts.", "r²SCAN": 19.91, "r²SCAN+rVV10": 20.21, "PBEsol": 19.77, "RPBE": 17.75, "HSE06": 19.94}], "agreement": {"margin": 0.1, "all methods": {"on_each_member's_sign": {"agree": 3, "disagree": 0}, "on_each_pair's_order": {"agree": 2, "disagree": 0, "too_close_to_tell": 1}}, "r²SCAN+rVV10 against r²SCAN": {"on_each_member's_sign": {"agree": 3, "disagree": 0}, "on_each_pair's_order": {"agree": 2, "disagree": 0, "too_close_to_tell": 1}, "mean_difference": 0.293, "mean_absolute_difference_as_percent_of_the_mean_size": 1.5, "mean_absolute_difference_in_changes_between_members_as_percent_of_their_mean_size": 4.1}, "PBEsol against r²SCAN": {"on_each_member's_sign": {"agree": 3, "disagree": 0}, "on_each_pair's_order": {"agree": 2, "disagree": 0, "too_close_to_tell": 1}, "mean_difference": 0.08, "mean_absolute_difference_as_percent_of_the_mean_size": 0.9, "mean_absolute_difference_in_changes_between_members_as_percent_of_their_mean_size": 36.1}, "RPBE against r²SCAN": {"on_each_member's_sign": {"agree": 3, "disagree": 0}, "on_each_pair's_order": {"agree": 2, "disagree": 0, "too_close_to_tell": 1}, "mean_difference": -1.94, "mean_absolute_difference_as_percent_of_the_mean_size": 10.1, "mean_absolute_difference_in_changes_between_members_as_percent_of_their_mean_size": 43.3}, "HSE06 against r²SCAN": {"on_each_member's_sign": {"agree": 3, "disagree": 0}, "on_each_pair's_order": {"agree": 2, "disagree": 0, "too_close_to_tell": 1}, "mean_difference": -0.0767, "mean_absolute_difference_as_percent_of_the_mean_size": 0.5, "mean_absolute_difference_in_changes_between_members_as_percent_of_their_mean_size": 21.6}}}]}